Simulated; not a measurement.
{"formula": "GdNi9In2", "space_group": "P4/mbm", "property": "orbital make-up of the electronic states", "method": {"name": "r²SCAN, with Löwdin's projections of the states", "program": "our DFT code", "known_error": "In our tests on 61 crystals, our DFT code and VASP agreed within 0.05 eV on a centre and 1 point on a share nine times in ten, but another choice of orbitals often changes a share by 10 to 60% of itself, and typically moves a centre by 0.1 eV, or by 0.3 for an early metal's d and 0.7 for a metal's p."}, "notes": ["Our DFT code projects the states on free atoms' orbitals, made orthogonal by Löwdin's method, and our own script averages over energy, so counts and shares are approximate.", "A shell's centre is the mean energy of the middle 80% of its filled states, over all its element's atoms, and its marks are the means around their 10% and 90% points. Its count includes its share of the bonds, so a formally empty shell has one too.", "r²SCAN puts Gd's filled 4f states about 3 eV too high, and its empty ones too low.", "Energies are from the Fermi level, and states are counted down to −12 eV, or −17 for Gd 5d, In 5s and In 5p. A shell may have gaps between its marks, so its centre is a mean and needn't be a level. Weight in a distant band can pull a mark far out, and the centre too.", "Densities of states are of both spins, and are converged to about 5%, except beside narrow peaks and in dips. Those at the Fermi level are averaged over about 0.1 eV, so beside a steep edge they take in its tail.", "The rest of the states lies in shells that aren't named, such as most elements' outer s, or in no orbital, as between the atoms. Most metals' empty p shells aren't projected on, so their neighbours' counts and shares take in part of that weight.", "The d shell of Gd is wide enough to take in part of the neighbours' states, so its weight in the filled states and at the Fermi level can be too high.", "These states are calculated without spin–orbit coupling, which would split Gd 4f and In 5p.", "The remaining notes are on the crystal's structure and ground state.", "r²SCAN can give a metal moments that are too large, or that the real one lacks, and can choose the wrong order."], "caution": "The crystal's structure or ground state is in some doubt; see the notes after the results.", "values": {"filled_shells": {"Gd 5d": {"electrons_per_atom": 2.4, "centre_eV": -2.83, "lower_mark_eV": -5.9, "upper_mark_eV": -0.8}, "Gd 4f": {"electrons_per_atom": 7.1, "centre_eV": -5.07, "lower_mark_eV": -5.1, "upper_mark_eV": -5.0}, "Ni 3d": {"electrons_per_atom": 8.8, "centre_eV": -2.1, "lower_mark_eV": -3.8, "upper_mark_eV": -0.7}, "In 5s": {"electrons_per_atom": 1.2, "centre_eV": -6.75, "lower_mark_eV": -9.2, "upper_mark_eV": -2.3}, "In 5p": {"electrons_per_atom": 2.5, "centre_eV": -3.95, "lower_mark_eV": -7.0, "upper_mark_eV": -1.2}}, "states_at_the_fermi_level_per_eV_per_atom": 0.77, "mean_states_per_eV_per_atom_in_ranges_from_the_fermi_level": {"−1.5 to 0 eV": 1.64, "−0.3 to 0 eV": 0.76, "0 to 0.3 eV": 0.96, "0 to 1.5 eV": 0.61}, "shares_at_the_fermi_level_percent": {"Ni 3d": 79, "In 5p": 5, "Gd 5d": 3, "In 5s": 1, "the rest": 11}, "states_at_the_fermi_level_per_eV_per_atom_of_its_element": {"Gd 5d": 0.31, "Gd 4f": 0.034, "Ni 3d": 0.81, "In 5s": 0.061, "In 5p": 0.25}}, "structure": {"cell": {"a": 8.155, "c": 4.853}, "sites": [["Gd", "2a", 0, 0, 0], ["Ni", "2c", 0, 0.5, 0.5], ["Ni", "8j", 0.0649, 0.207, 0.5], ["Ni", "8k", 0.1761, 0.6761, 0.2525], ["In", "4g", 0.3754, 0.8754, 0]], "relaxed_in": "r²SCAN", "starting_structure": "a calculated one from the Materials Project"}, "ground_state": {"method": "r²SCAN", "program": "our DFT code", "energy_above_hull_meV_per_atom": 5, "magnetic_order": "antiferromagnetic"}, "notes_on_the_results": {"notes": ["Within 1.5 eV of the Fermi level the density of states, per eV and atom and averaged over about 0.1 eV, is highest (2.42) at −1.10 eV. Within 1.5 eV of the Fermi level it is lowest (0.31) at the upper end of that range.", "The remaining notes are on the crystal's structure and ground state.", "In its magnetic order, a distortion shifts atoms by up to 0.01 Å, which is averaged out in the structure that is given."]}, "run_times": {"this_property": ["Our DFT code, r²SCAN single point with density of states (48 atoms, 100 k-points, 448-point k-mesh for the density of states, spin-polarised): 23 min on 16 vCPUs (Intel Xeon)."]}}